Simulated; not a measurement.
{"material": "Mo₂B on 3C-SiC(001)", "family": "contacts to silicon carbide", "design": {"semiconductor": "3C-SiC", "face": "(001)", "contact": "Mo2B"}, "name": "Mo₂B on 3C-SiC(001)", "semiconductor": "3C-SiC", "semiconductor_face": "(001)", "contact": "Mo2B", "contact_structure": "relaxed from COD 1511240", "contact_space_group": "I4/mcm", "spin": "none, so any magnetic order is left out", "terminating_element": null, "segregated_element": null, "method": "Periodic cells of alternating semiconductor and contact, each with two interfaces and its own orientation of the contact, which takes the strain. The learned potential PET-MAD chose each cell's endings and arrangement. Our DFT code then relaxed all but the semiconductor's middle in r²SCAN (PAW, 480 eV). A barrier joins r²SCAN's Fermi level to the bulk's HSE06 band edges through the electrostatic potential in that middle, with spin–orbit coupling in the valence edge. It and the interface energy are means of the cell's two interfaces. The interface energy is against the bulk semiconductor and the strained contact, whose strain energy is the learned potential's, at the chemical potentials given, which are in the middle of any range that is left free, and against the pure element for any added atoms. That with no reservoir has each cell at the potentials that favour it least, of those that the two crystals allow. A relaxation has settled once its forces are under 0.12 eV/Å and the next step promises under 0.03 eV, or once they are under 0.35 eV/Å and two steps have gained under 0.03 eV.", "check_against_measurements": {"summary": "This method failed its comparison with measurements on such contacts. Against 8 published barriers of cleanly laid or reacted contacts on bare 6H-SiC, it was 0.39 eV off (root mean square), and 0.18 eV too high on average. Seven more, on oxygen-covered 3C-SiC, were 0.71 eV too low. Over all 15, the difference between two contacts was 0.51 eV off, which is worse than the 0.41 eV of predicting none, and had the right sign in only 12 of 23 pairs that differ by 0.2 eV or more. Most compounds, and interface energies, are unchecked. The calculated gaps are 0.11 to 0.14 eV under the measured ones in Hara's thesis (Kyoto University). So these values are this method's, and aren't known to be a real contact's.", "properties": {}}, "notes": ["every interface is clean and at 0 K; the search lets the outer 3 to 4 Å of each crystal mix, which for a reactive metal can take up most or all of the contact, as that may be only 11 Å thick", "the search is short and can miss the lowest arrangement, and the barriers have no image lowering or band bending", "the k-mesh is shifted to leave out the zone's centre, so states at a band's very edge aren't sampled; a negative barrier means that the Fermi level lies in the band, and its size is rough", "VASP supplied the band edges' small steps from the k-mesh to the true extrema, and the spin–orbit shift"], "electron_barrier_eV": 0.51, "hole_barrier_eV": 1.71, "hse06_band_gap_eV": 2.22, "interface_energy_J_per_m2": 2.54, "interface_energy_with_no_reservoir_J_per_m2": 3.03, "values_are": "means over the cells", "cells_without_a_result": 0, "barrier_standard_error_eV": 0.19, "barrier_standard_error_is": "from the 0.27 eV by which such a contact's cells usually scatter", "chemical_potentials_against_the_elements_eV": {"Si": -0.36, "C": -0.36, "Mo": -0.25, "B": -0.49}, "cells": [{"contact_face": "(211)", "contact_strains_percent": [6.3, -5.9], "area_angstrom2": 66.3, "formula": "C63B25Mo48Si70", "electron_barrier_eV": 0.52, "hole_barrier_eV": 1.7, "interface_energy_J_per_m2": 2.4, "rough_electron_barriers_at_the_semiconductors_upper_and_lower_faces_from_the_field_in_its_middle_eV": [0.44, 0.6], "k_mesh": [4, 4, 1], "largest_force_eV_per_angstrom": 0.06, "relaxation_settled": true, "thickest_mixed_layer_angstrom": 0.0, "contact_atoms": 73, "contact_atoms_over_3.6_angstrom_from_the_semiconductors": 48, "structure_from_the_learned_potential": {"lattice_angstrom": [[-6.157, -3.079, 0.0], [3.079, -9.236, 0.0], [0.849, -3.61, 35.008]], "species": ["B", "B", "Mo", "Mo", "Mo", "Mo", "Mo", "Mo", "Mo", "Mo", "B", "B", "B", "B", "Mo", "Mo", "Mo", "Mo", "Mo", "Mo", "Mo", "Mo", "B", "B", "B", "Si", "Si", "Si", "Si", "Si", "Si", "Si", "C", "C", "C", "C", "C", "C", "C", "Si", "Si", "Si", "Si", "Si", "Si", "Si", "C", "C", "C", "C", "C", "C", "C", "Si", "Si", "Si", "Si", "Si", "Si", "Si", "C", "C", "C", "C", "C", "C", "C", "Si", "Si", "Si", "Si", "Si", "Si", "Si", "C", "C", "C", "C", "C", "C", "C", "Si", "Si", "Si", "Si", "Si", "Si", "Si", "C", "C", "C", "C", "C", "C", "C", "Si", "Si", "Si", "Si", "Si", "Si", "Si", "C", "C", "C", "C", "C", "C", "C", "Si", "Si", "Si", "Si", "Si", "Si", "Si", "C", "C", "C", "C", "C", "C", "C", "Si", "Si", "Si", "Si", "Si", "Si", "Si", "C", "C", "C", "C", "C", "C", "C", "Si", "Si", "Si", "Si", "Si", "Si", "Si", "C", "C", "C", "C", "C", "C", "C", "Si", "Si", "Si", "Si", "Si", "Si", "Si", "B", "B", "Mo", "Mo", "Mo", "Mo", "Mo", "Mo", "Mo", "B", "Mo", "B", "B", "B", "Mo", "Mo", "Mo", "Mo", "Mo", "Mo", "Mo", "Mo", "B", "B", "B", "B", "Mo", "Mo", "Mo", "Mo", "Mo", "Mo", "Mo", "Mo", "B", "B", "B", "B", "Mo", "Mo", "Mo", "Mo", "Mo", "Mo", "Mo", "Mo", "B", "B"], "cartesian_positions_angstrom": [[1.011, -5.966, -15.278], [-0.5, -1.369, -15.192], [-2.705, -5.939, -15.181], [-1.16, -10.537, -15.097], [0.744, -3.582, -14.854], [2.279, -8.263, -14.806], [-0.312, -7.812, -14.809], [-1.833, -3.172, -14.781], [-3.007, -8.562, -14.594], [-4.543, -3.919, -14.545], [-0.562, -5.454, -14.417], [1.035, -10.139, -14.309], [-2.82, -4.524, -13.24], [-1.376, -9.14, -13.081], [1.153, -6.05, -12.988], [-0.321, -1.492, -12.706], [-1.568, -6.79, -12.67], [-4.139, -6.447, -12.634], [-3.137, -1.991, -12.501], [-2.731, -10.843, -12.488], [0.703, -8.67, -12.428], [-0.705, -4.158, -12.424], [-4.341, -3.99, -12.324], [-2.925, -8.55, -12.309], [-2.878, -4.608, -11.56], [1.139, -4.59, -10.464], [-1.545, -1.557, -10.412], [1.765, -7.706, -10.395], [-4.774, -4.582, -10.393], [-1.317, -7.696, -10.39], [-1.496, -10.8, -10.333], [-1.489, -4.601, -10.137], [1.531, -6.131, -9.347], [-4.676, -6.154, -9.32], [-1.496, -9.219, -9.296], [1.568, -9.244, -9.268], [-4.632, -3.093, -9.235], [-1.519, -6.208, -9.202], [-1.56, -3.023, -9.168], [-3.077, -9.202, -8.228], [-3.111, -6.18, -8.206], [0.034, -9.234, -8.179], [-0.004, 0.0, -8.156], [0.032, -6.174, -8.157], [-3.101, -3.075, -8.14], [-0.009, -3.051, -8.137], [-3.083, -10.746, -7.11], [-3.091, -7.698, -7.101], [-3.09, -4.638, -7.093], [0.011, -4.619, -7.084], [0.018, -7.704, -7.077], [-0.01, -10.762, -7.072], [0.003, -1.525, -7.05], [-1.54, -7.696, -6.001], [-1.542, -4.628, -6.0], [-1.548, -10.759, -5.994], [1.55, -7.692, -5.989], [-4.615, -7.698, -5.987], [-1.545, -1.538, -5.98], [-4.615, -4.617, -5.98], [-4.618, -3.069, -4.903], [-1.543, -9.228, -4.902], [-1.54, -6.16, -4.906], [-1.542, -3.086, -4.904], [1.542, -9.232, -4.898], [1.541, -6.156, -4.898], [-4.616, -6.158, -4.896], [-3.079, -6.157, -3.81], [-3.079, -3.079, -3.81], [0.0, -9.236, -3.81], [0.0, -6.157, -3.81], [0.0, -3.079, -3.81], [0.0, 0.0, -3.81], [-3.079, -9.236, -3.81], [-3.079, -4.618, -2.721], [-3.079, -1.539, -2.721], [0.0, -7.696, -2.721], [0.0, -4.618, -2.721], [0.0, -1.539, -2.721], [-3.079, -10.775, -2.721], [-3.079, -7.696, -2.721], [-1.539, -7.696, -1.633], [-1.539, -4.618, -1.633], [-1.539, -1.539, -1.633], [1.539, -7.696, -1.633], [1.539, -4.618, -1.633], [-4.618, -4.618, -1.633], [-1.539, -10.775, -1.633], [-1.539, -6.157, -0.544], [-1.539, -3.079, -0.544], [1.539, -9.236, -0.544], [1.539, -6.157, -0.544], [-4.618, -6.157, -0.544], [-4.618, -3.079, -0.544], [-1.539, -9.236, -0.544], [0.0, -9.236, 0.544], [0.0, -6.157, 0.544], [0.0, -3.079, 0.544], [0.0, 0.0, 0.544], [-3.079, -9.236, 0.544], [-3.079, -6.157, 0.544], [-3.079, -3.079, 0.544], [0.0, -7.696, 1.633], [0.0, -4.618, 1.633], [0.0, -1.539, 1.633], [-3.079, -10.775, 1.633], [-3.079, -7.696, 1.633], [-3.079, -4.618, 1.633], [-3.079, -1.539, 1.633], [-1.539, -1.539, 2.721], [1.539, -7.696, 2.721], [1.539, -4.618, 2.721], [-4.618, -4.618, 2.721], [-1.539, -10.775, 2.721], [-1.539, -7.696, 2.721], [-1.539, -4.618, 2.721], [1.539, -9.236, 3.81], [1.539, -6.157, 3.81], [-4.618, -6.157, 3.81], [-4.618, -3.079, 3.81], [-1.539, -9.236, 3.81], [-1.539, -6.157, 3.81], [-1.539, -3.079, 3.81], [-0.003, -3.067, 4.9], [0.007, -0.007, 4.907], [-3.071, -9.246, 4.891], [-3.085, -6.145, 4.898], [-3.082, -3.079, 4.916], [0.004, -9.256, 4.899], [-0.002, -6.156, 4.883], [-3.082, -7.696, 5.95], [0.004, -7.709, 5.95], [-0.012, -4.608, 5.965], [-3.037, -10.791, 6.0], [-3.112, -4.607, 6.027], [-0.014, -1.534, 6.028], [-3.064, -1.554, 6.04], [1.549, -7.688, 7.011], [-1.544, -7.713, 7.016], [-4.618, -7.684, 7.025], [-1.538, -4.631, 7.064], [-4.661, -4.612, 7.155], [-1.529, -1.556, 7.151], [-1.509, -10.782, 7.149], [1.558, -6.152, 8.046], [-1.526, -6.203, 8.084], [-4.635, -6.179, 8.172], [1.522, -9.191, 8.165], [-1.541, -9.205, 8.164], [-1.513, -3.119, 8.244], [-4.636, -3.072, 8.351], [0.043, -6.206, 9.106], [-3.048, -6.193, 9.196], [0.001, -8.983, 9.23], [-3.122, -9.177, 9.221], [-3.215, -11.879, 9.322], [0.05, -3.413, 9.35], [-3.008, -3.475, 9.342], [0.232, -7.554, 10.769], [-1.108, -3.149, 11.16], [-3.32, -7.638, 11.229], [-4.766, -3.016, 11.239], [0.071, -5.208, 11.322], [-1.319, -0.823, 11.323], [-2.538, -4.95, 11.366], [-0.854, -9.651, 11.477], [-3.632, -10.272, 11.552], [-2.662, -2.567, 11.767], [-5.201, -5.618, 11.768], [-1.232, -7.124, 11.807], [-1.999, -10.834, 13.148], [-3.488, -6.204, 13.183], [0.491, -7.721, 13.191], [-1.06, -3.136, 13.38], [-2.225, -8.462, 13.528], [-3.748, -3.846, 13.565], [-0.208, -0.376, 13.57], [1.364, -5.006, 13.617], [0.182, -10.368, 13.882], [-1.341, -5.763, 13.902], [-3.559, -10.31, 13.977], [-5.068, -5.706, 14.054], [-1.192, -1.685, 15.35], [0.363, -6.341, 15.325], [-3.374, -6.275, 15.499], [-1.847, -10.898, 15.459], [0.071, -3.952, 15.774], [1.589, -8.553, 15.721], [-2.486, -3.551, 15.848], [-0.951, -8.173, 15.798], [-5.207, -4.304, 16.097], [-3.67, -8.918, 16.079], [-1.238, -5.794, 16.237], [0.291, -10.408, 16.233], [-3.5, -4.882, 17.562], [-1.966, -9.489, 17.513], [0.46, -6.359, 17.677], [-1.079, -1.747, 17.692], [-2.247, -7.114, 17.95], [-3.805, -2.506, 17.936], [-4.811, -6.734, 18.031], [-3.286, -11.331, 17.991], [-1.362, -4.386, 18.33], [0.167, -9.001, 18.277], [-3.562, -8.956, 18.423], [-5.09, -4.378, 18.444]]}, "structure_relaxed_in_r2scan": {"lattice_angstrom": [[-6.157, -3.079, 0.0], [3.079, -9.236, 0.0], [0.769, -3.637, 35.016]], "species": ["B", "B", "Mo", "Mo", "Mo", "Mo", "Mo", "Mo", "Mo", "Mo", "B", "B", "B", "B", "Mo", "Mo", "Mo", "Mo", "Mo", "Mo", "Mo", "Mo", "B", "B", "B", "Si", "Si", "Si", "Si", "Si", "Si", "Si", "C", "C", "C", "C", "C", "C", "C", "Si", "Si", "Si", "Si", "Si", "Si", "Si", "C", "C", "C", "C", "C", "C", "C", "Si", "Si", "Si", "Si", "Si", "Si", "Si", "C", "C", "C", "C", "C", "C", "C", "Si", "Si", "Si", "Si", "Si", "Si", "Si", "C", "C", "C", "C", "C", "C", "C", "Si", "Si", "Si", "Si", "Si", "Si", "Si", "C", "C", "C", "C", "C", "C", "C", "Si", "Si", "Si", "Si", "Si", "Si", "Si", "C", "C", "C", "C", "C", "C", "C", "Si", "Si", "Si", "Si", "Si", "Si", "Si", "C", "C", "C", "C", "C", "C", "C", "Si", "Si", "Si", "Si", "Si", "Si", "Si", "C", "C", "C", "C", "C", "C", "C", "Si", "Si", "Si", "Si", "Si", "Si", "Si", "C", "C", "C", "C", "C", "C", "C", "Si", "Si", "Si", "Si", "Si", "Si", "Si", "B", "B", "Mo", "Mo", "Mo", "Mo", "Mo", "Mo", "Mo", "B", "Mo", "B", "B", "B", "Mo", "Mo", "Mo", "Mo", "Mo", "Mo", "Mo", "Mo", "B", "B", "B", "B", "Mo", "Mo", "Mo", "Mo", "Mo", "Mo", "Mo", "Mo", "B", "B", "B", "B", "Mo", "Mo", "Mo", "Mo", "Mo", "Mo", "Mo", "Mo", "B", "B"], "cartesian_positions_angstrom": [[1.063, -6.008, -15.281], [-0.436, -1.45, -15.207], [-2.655, -5.985, -15.18], [-1.109, -10.55, -15.074], [0.785, -3.637, -14.898], [2.327, -8.35, -14.846], [-0.243, -7.859, -14.785], [-1.784, -3.246, -14.792], [-2.954, -8.641, -14.581], [-4.498, -4.03, -14.546], [-0.517, -5.51, -14.409], [1.093, -10.238, -14.312], [-2.809, -4.593, -13.221], [-1.353, -9.178, -13.013], [1.193, -6.078, -12.983], [-0.329, -1.516, -12.678], [-1.525, -6.874, -12.665], [-4.121, -6.562, -12.628], [-3.148, -2.052, -12.533], [-2.725, -10.863, -12.524], [0.745, -8.726, -12.491], [-0.697, -4.202, -12.449], [-4.346, -4.09, -12.338], [-2.898, -8.611, -12.262], [-2.848, -4.567, -11.544], [1.165, -4.556, -10.451], [-1.574, -1.569, -10.422], [1.767, -7.718, -10.411], [-4.722, -4.596, -10.383], [-1.385, -7.679, -10.374], [-1.491, -10.809, -10.34], [-1.47, -4.602, -10.123], [1.526, -6.13, -9.361], [-4.674, -6.14, -9.28], [-1.5, -9.222, -9.3], [1.558, -9.251, -9.271], [-4.622, -3.098, -9.231], [-1.534, -6.202, -9.184], [-1.557, -3.028, -9.155], [-3.082, -9.203, -8.231], [-3.115, -6.172, -8.176], [0.028, -9.23, -8.181], [-0.003, -0.005, -8.162], [0.03, -6.178, -8.158], [-3.099, -3.076, -8.131], [-0.014, -3.044, -8.122], [-3.086, -10.75, -7.112], [-3.092, -7.703, -7.092], [-3.089, -4.631, -7.073], [0.012, -4.621, -7.079], [0.016, -7.704, -7.074], [-0.014, -10.759, -7.069], [0.0, -1.521, -7.041], [-1.54, -7.696, -6.0], [-1.54, -4.627, -5.994], [-1.551, -10.758, -5.996], [1.548, -7.693, -5.991], [-4.616, -7.701, -5.985], [-1.548, -1.534, -5.979], [-4.618, -4.614, -5.974], [-4.619, -3.068, -4.899], [-1.544, -9.228, -4.9], [-1.539, -6.16, -4.902], [-1.542, -3.083, -4.902], [1.541, -9.231, -4.895], [1.54, -6.158, -4.896], [-4.617, -6.159, -4.894], [-3.079, -6.157, -3.81], [-3.079, -3.079, -3.81], [0.0, -9.236, -3.81], [0.0, -6.157, -3.81], [0.0, -3.079, -3.81], [0.0, 0.0, -3.81], [-3.079, -9.236, -3.81], [-3.079, -4.618, -2.721], [-3.079, -1.539, -2.721], [0.0, -7.696, -2.721], [0.0, -4.618, -2.721], [0.0, -1.539, -2.721], [-3.079, -10.775, -2.721], [-3.079, -7.696, -2.721], [-1.539, -7.696, -1.633], [-1.539, -4.618, -1.633], [-1.539, -1.539, -1.633], [1.539, -7.696, -1.633], [1.539, -4.618, -1.633], [-4.618, -4.618, -1.633], [-1.539, -10.775, -1.633], [-1.539, -6.157, -0.544], [-1.539, -3.079, -0.544], [1.539, -9.236, -0.544], [1.539, -6.157, -0.544], [-4.618, -6.157, -0.544], [-4.618, -3.079, -0.544], [-1.539, -9.236, -0.544], [0.0, -9.236, 0.544], [0.0, -6.157, 0.544], [0.0, -3.079, 0.544], [0.0, 0.0, 0.544], [-3.079, -9.236, 0.544], [-3.079, -6.157, 0.544], [-3.079, -3.079, 0.544], [0.0, -7.696, 1.633], [0.0, -4.618, 1.633], [0.0, -1.539, 1.633], [-3.079, -10.775, 1.633], [-3.079, -7.696, 1.633], [-3.079, -4.618, 1.633], [-3.079, -1.539, 1.633], [-1.539, -1.539, 2.721], [1.539, -7.696, 2.721], [1.539, -4.618, 2.721], [-4.618, -4.618, 2.721], [-1.539, -10.775, 2.721], [-1.539, -7.696, 2.721], [-1.539, -4.618, 2.721], [1.539, -9.236, 3.81], [1.539, -6.157, 3.81], [-4.618, -6.157, 3.81], [-4.618, -3.079, 3.81], [-1.539, -9.236, 3.81], [-1.539, -6.157, 3.81], [-1.539, -3.079, 3.81], [-0.004, -3.065, 4.901], [0.006, -0.003, 4.905], [-3.073, -9.239, 4.89], [-3.084, -6.142, 4.898], [-3.081, -3.074, 4.914], [0.005, -9.247, 4.897], [-0.004, -6.151, 4.887], [-3.085, -7.689, 5.952], [0.002, -7.702, 5.951], [-0.014, -4.602, 5.971], [-3.038, -10.78, 5.987], [-3.105, -4.605, 6.021], [-0.011, -1.53, 6.019], [-3.058, -1.542, 6.022], [1.553, -7.683, 7.004], [-1.547, -7.702, 7.019], [-4.621, -7.681, 7.03], [-1.543, -4.618, 7.073], [-4.658, -4.607, 7.139], [-1.53, -1.545, 7.146], [-1.502, -10.765, 7.124], [1.558, -6.15, 8.043], [-1.536, -6.192, 8.089], [-4.64, -6.172, 8.176], [1.538, -9.18, 8.156], [-1.547, -9.194, 8.161], [-1.525, -3.101, 8.25], [-4.617, -3.05, 8.279], [0.042, -6.239, 9.104], [-3.057, -6.205, 9.212], [0.01, -8.955, 9.221], [-3.13, -9.185, 9.241], [-3.165, -11.941, 9.313], [0.039, -3.372, 9.363], [-3.041, -3.42, 9.358], [0.248, -7.506, 10.754], [-1.105, -3.212, 11.174], [-3.318, -7.633, 11.292], [-4.779, -3.022, 11.367], [0.068, -5.211, 11.336], [-1.192, -0.918, 11.316], [-2.537, -4.962, 11.383], [-0.795, -9.631, 11.488], [-3.618, -10.295, 11.543], [-2.653, -2.575, 11.741], [-5.213, -5.666, 11.792], [-1.219, -7.147, 11.773], [-2.035, -10.794, 13.16], [-3.496, -6.244, 13.214], [0.488, -7.74, 13.153], [-1.1, -3.178, 13.391], [-2.229, -8.48, 13.527], [-3.73, -3.978, 13.584], [-0.22, -0.35, 13.619], [1.368, -5.04, 13.678], [0.165, -10.451, 13.832], [-1.339, -5.842, 13.906], [-3.586, -10.309, 14.01], [-5.115, -5.758, 14.085], [-1.213, -1.718, 15.339], [0.354, -6.402, 15.32], [-3.382, -6.309, 15.518], [-1.858, -10.917, 15.466], [0.051, -4.007, 15.788], [1.568, -8.587, 15.718], [-2.508, -3.588, 15.882], [-0.945, -8.245, 15.816], [-5.229, -4.373, 16.112], [-3.692, -8.987, 16.107], [-1.259, -5.868, 16.245], [0.264, -10.455, 16.21], [-3.515, -4.942, 17.576], [-1.986, -9.549, 17.517], [0.445, -6.41, 17.673], [-1.102, -1.784, 17.692], [-2.286, -7.164, 17.943], [-3.829, -2.55, 17.928], [-4.832, -6.796, 18.048], [-3.298, -11.426, 18.013], [-1.39, -4.488, 18.351], [0.126, -9.098, 18.282], [-3.583, -9.043, 18.43], [-5.116, -4.44, 18.456]]}}, {"contact_face": "(100)", "contact_strains_percent": [2.5, -6.3], "area_angstrom2": 75.8, "formula": "C72B30Mo48Si80", "electron_barrier_eV": 0.5, "hole_barrier_eV": 1.73, "interface_energy_J_per_m2": 2.68, "k_mesh": [4, 2, 1], "largest_force_eV_per_angstrom": 0.076, "relaxation_settled": true, "thickest_mixed_layer_angstrom": 0.0, "contact_atoms": 78, "contact_atoms_over_3.6_angstrom_from_the_semiconductors": 47, "structure_from_the_learned_potential": {"lattice_angstrom": [[3.079, 6.157, 0.0], [-9.236, 6.157, 0.0], [5.107, -0.842, 33.681]], "species": ["B", "B", "B", "B", "B", "B", "Mo", "Mo", "Mo", "Mo", "Mo", "Mo", "Mo", "Mo", "Mo", "Mo", "Mo", "Mo", "B", "B", "B", "B", "B", "B", "Si", "Si", "Si", "Si", "Si", "Si", "Si", "Si", "C", "C", "C", "C", "C", "C", "C", "C", "Si", "Si", "Si", "Si", "Si", "Si", "Si", "Si", "C", "C", "C", "C", "C", "C", "C", "C", "Si", "Si", "Si", "Si", "Si", "Si", "Si", "Si", "C", "C", "C", "C", "C", "C", "C", "C", "Si", "Si", "Si", "Si", "Si", "Si", "Si", "Si", "C", "C", "C", "C", "C", "C", "C", "C", "Si", "Si", "Si", "Si", "Si", "Si", "Si", "Si", "C", "C", "C", "C", "C", "C", "C", "C", "Si", "Si", "Si", "Si", "Si", "Si", "Si", "Si", "C", "C", "C", "C", "C", "C", "C", "C", "Si", "Si", "Si", "Si", "Si", "Si", "Si", "Si", "C", "C", "C", "C", "C", "C", "C", "C", "Si", "Si", "Si", "Si", "Si", "Si", "Si", "Si", "C", "C", "C", "C", "C", "C", "C", "C", "Si", "Si", "Si", "Si", "Si", "Si", "Si", "Si", "C", "C", "C", "C", "C", "C", "C", "C", "Si", "Si", "Si", "Si", "Si", "Si", "Si", "Si", "B", "B", "B", "B", "B", "B", "Mo", "Mo", "Mo", "Mo", "Mo", "Mo", "Mo", "Mo", "Mo", "Mo", "Mo", "Mo", "B", "B", "B", "B", "B", "B", "Mo", "Mo", "Mo", "Mo", "Mo", "Mo", "Mo", "Mo", "Mo", "Mo", "Mo", "Mo", "B", "B", "B", "B", "B", "B", "Mo", "Mo", "Mo", "Mo", "Mo", "Mo", "Mo", "Mo", "Mo", "Mo", "Mo", "Mo"], "cartesian_positions_angstrom": [[1.663, 4.326, -14.635], [-6.764, 8.744, -14.625], [0.428, 6.732, -14.554], [-4.718, 4.689, -14.508], [-0.394, 8.426, -14.5], [-5.501, 6.411, -14.461], [-0.582, 4.789, -13.819], [-7.781, 6.883, -13.745], [-5.418, 10.3, -13.737], [-2.679, 8.976, -13.642], [-3.338, 6.229, -13.52], [-1.295, 2.151, -13.538], [1.829, 5.834, -12.815], [1.301, 3.128, -12.727], [-3.344, 3.819, -12.684], [-5.394, 7.963, -12.623], [-5.995, 5.144, -12.564], [-0.728, 7.247, -12.523], [-1.766, 5.28, -12.069], [-8.334, 5.627, -12.057], [0.137, 1.28, -11.831], [-3.078, 7.702, -11.79], [-0.067, 4.97, -11.671], [-6.163, 10.421, -11.598], [-1.712, 1.478, -10.602], [-7.549, 7.741, -10.448], [-4.723, 4.616, -10.4], [-4.459, 10.807, -10.357], [1.485, 4.6, -10.331], [-4.521, 7.702, -10.306], [-1.644, 7.683, -10.277], [-1.512, 4.654, -10.23], [-1.566, 3.018, -9.358], [1.518, 6.19, -9.311], [-7.648, 6.2, -9.279], [-4.589, 6.142, -9.253], [-1.57, 9.251, -9.253], [1.529, 3.062, -9.25], [-4.578, 9.251, -9.238], [-1.577, 6.166, -9.161], [0.004, 0.032, -8.229], [-0.017, 3.04, -8.205], [-3.089, 3.067, -8.196], [-6.15, 9.256, -8.18], [-6.138, 6.176, -8.162], [0.008, 6.162, -8.16], [-3.076, 9.25, -8.129], [-3.098, 6.149, -8.113], [-6.156, 10.804, -7.113], [-0.006, 4.598, -7.107], [-0.01, 1.535, -7.094], [-6.148, 7.717, -7.082], [0.003, 7.702, -7.082], [-3.081, 4.592, -7.072], [-6.153, 4.638, -7.065], [-3.085, 7.702, -7.053], [1.54, 4.618, -6.01], [-7.699, 7.704, -5.999], [-4.625, 10.792, -5.994], [-1.535, 4.607, -5.993], [-1.538, 1.538, -5.99], [-1.536, 7.696, -5.981], [-4.617, 4.615, -5.978], [-4.623, 7.708, -5.975], [1.536, 6.153, -4.907], [-1.537, 3.075, -4.898], [-4.622, 9.25, -4.898], [-7.699, 6.167, -4.902], [-7.695, 9.241, -4.908], [-1.537, 6.151, -4.903], [-4.618, 3.077, -4.893], [-4.617, 6.16, -4.896], [-6.157, 9.236, -3.81], [0.0, 0.0, -3.81], [-3.079, 6.157, -3.81], [-3.079, 9.236, -3.81], [-6.157, 6.157, -3.81], [0.0, 3.079, -3.81], [0.0, 6.157, -3.81], [-3.079, 3.079, -3.81], [-6.157, 10.775, -2.721], [0.0, 1.539, -2.721], [-3.079, 7.696, -2.721], [-6.157, 4.618, -2.721], [-6.157, 7.696, -2.721], [0.0, 4.618, -2.721], [0.0, 7.696, -2.721], [-3.079, 4.618, -2.721], [-4.618, 7.696, -1.633], [-4.618, 10.775, -1.633], [-1.539, 4.618, -1.633], [-1.539, 7.696, -1.633], [-4.618, 4.618, -1.633], [-7.696, 7.696, -1.633], [1.539, 4.618, -1.633], [-1.539, 1.539, -1.633], [-4.618, 9.236, -0.544], [-7.696, 6.157, -0.544], [-1.539, 6.157, -0.544], [-4.618, 3.079, -0.544], [-4.618, 6.157, -0.544], [1.539, 3.079, -0.544], [1.539, 6.157, -0.544], [-1.539, 3.079, -0.544], [-3.079, 6.157, 0.544], [-3.079, 9.236, 0.544], [0.0, 3.079, 0.544], [0.0, 6.157, 0.544], [-3.079, 3.079, 0.544], [-6.157, 6.157, 0.544], [-6.157, 9.236, 0.544], [0.0, 0.0, 0.544], [-3.079, 7.696, 1.633], [-6.157, 4.618, 1.633], [0.0, 4.618, 1.633], [0.0, 7.696, 1.633], [-3.079, 4.618, 1.633], [-6.157, 7.696, 1.633], [-6.157, 10.775, 1.633], [0.0, 1.539, 1.633], [-1.539, 4.618, 2.721], [-1.539, 7.696, 2.721], [-7.696, 7.696, 2.721], [1.539, 4.618, 2.721], [-1.539, 1.539, 2.721], [-4.618, 4.618, 2.721], [-4.618, 7.696, 2.721], [-4.618, 10.775, 2.721], [-1.539, 6.157, 3.81], [-4.618, 3.079, 3.81], [1.539, 3.079, 3.81], [1.539, 6.157, 3.81], [-1.539, 3.079, 3.81], [-4.618, 6.157, 3.81], [-4.618, 9.236, 3.81], [-7.696, 6.157, 3.81], [-0.0, 3.072, 4.902], [0.005, 6.156, 4.911], [-6.16, 6.159, 4.896], [-6.158, 9.221, 4.897], [-9.24, 6.162, 4.894], [-3.076, 3.074, 4.902], [-3.073, 6.157, 4.892], [-3.08, 9.24, 4.908], [-6.163, 10.77, 5.955], [-3.074, 4.621, 5.977], [-3.08, 7.686, 5.989], [-6.154, 4.639, 5.997], [-0.005, 4.604, 5.999], [0.0, 1.54, 6.004], [-6.174, 7.679, 6.008], [0.023, 7.7, 6.012], [-4.646, 10.797, 7.05], [1.558, 4.596, 7.055], [-1.533, 7.702, 7.074], [-4.596, 4.643, 7.073], [-4.623, 7.67, 7.081], [-1.556, 4.609, 7.084], [-7.719, 7.67, 7.118], [-1.512, 1.54, 7.128], [-4.618, 9.242, 8.062], [-4.579, 3.112, 8.122], [1.576, 6.112, 8.135], [-1.569, 6.149, 8.142], [-7.701, 9.217, 8.189], [-7.754, 6.14, 8.225], [-4.632, 6.15, 8.245], [-1.52, 3.106, 8.261], [-3.074, 9.415, 9.137], [0.006, 6.018, 9.152], [-6.108, 9.197, 9.162], [-3.105, 3.085, 9.311], [-3.057, 6.221, 9.323], [-6.215, 5.936, 9.335], [0.043, 3.327, 9.365], [-6.218, 12.184, 9.396], [-3.034, 8.045, 10.538], [0.118, 7.422, 10.547], [-5.978, 10.562, 10.662], [-3.088, 4.684, 10.77], [-1.259, 0.866, 10.905], [-5.277, 8.91, 10.952], [0.731, 5.015, 11.454], [-3.76, 10.478, 11.527], [-6.376, 7.088, 11.576], [-4.286, 2.932, 11.608], [-1.869, 6.417, 11.655], [0.256, 2.296, 11.671], [-5.907, 12.135, 12.373], [-1.747, 3.934, 12.488], [-4.511, 5.403, 12.522], [-3.86, 8.083, 12.591], [-6.62, 9.52, 12.635], [0.62, 7.442, 12.705], [-6.819, 5.822, 13.427], [-0.417, 5.535, 13.442], [0.389, 3.852, 13.449], [-7.624, 7.56, 13.467], [-2.496, 9.686, 13.468], [-1.674, 7.925, 13.504], [-2.707, 6.046, 14.34], [-4.785, 10.152, 14.373], [-0.62, 1.958, 14.407], [-5.515, 7.427, 14.492], [1.732, 5.394, 14.456], [-3.392, 3.34, 14.461], [-0.22, 7.058, 15.318], [-5.352, 5.008, 15.271], [-7.435, 9.12, 15.312], [-2.98, 8.443, 15.388], [-8.113, 6.378, 15.381], [-0.907, 4.348, 15.375], [-1.94, 2.462, 16.302], [-4.008, 6.567, 16.268], [-6.089, 10.684, 16.309], [-3.196, 4.851, 16.278], [-5.277, 8.956, 16.295], [1.948, 6.892, 16.312], [-4.237, 2.968, 17.159], [-6.308, 7.076, 17.21], [0.878, 5.04, 17.222], [-3.916, 10.522, 17.243], [0.212, 2.301, 17.323], [-1.852, 6.414, 17.274], [-1.709, 3.996, 18.088], [-3.839, 8.078, 18.096], [-8.94, 6.032, 18.164], [-4.503, 5.364, 18.176], [-6.6, 9.454, 18.217], [0.646, 7.418, 18.234]]}, "structure_relaxed_in_r2scan": {"lattice_angstrom": [[3.079, 6.157, 0.0], [-9.236, 6.157, 0.0], [5.099, -0.873, 33.651]], "species": ["B", "B", "B", "B", "B", "B", "Mo", "Mo", "Mo", "Mo", "Mo", "Mo", "Mo", "Mo", "Mo", "Mo", "Mo", "Mo", "B", "B", "B", "B", "B", "B", "Si", "Si", "Si", "Si", "Si", "Si", "Si", "Si", "C", "C", "C", "C", "C", "C", "C", "C", "Si", "Si", "Si", "Si", "Si", "Si", "Si", "Si", "C", "C", "C", "C", "C", "C", "C", "C", "Si", "Si", "Si", "Si", "Si", "Si", "Si", "Si", "C", "C", "C", "C", "C", "C", "C", "C", "Si", "Si", "Si", "Si", "Si", "Si", "Si", "Si", "C", "C", "C", "C", "C", "C", "C", "C", "Si", "Si", "Si", "Si", "Si", "Si", "Si", "Si", "C", "C", "C", "C", "C", "C", "C", "C", "Si", "Si", "Si", "Si", "Si", "Si", "Si", "Si", "C", "C", "C", "C", "C", "C", "C", "C", "Si", "Si", "Si", "Si", "Si", "Si", "Si", "Si", "C", "C", "C", "C", "C", "C", "C", "C", "Si", "Si", "Si", "Si", "Si", "Si", "Si", "Si", "C", "C", "C", "C", "C", "C", "C", "C", "Si", "Si", "Si", "Si", "Si", "Si", "Si", "Si", "C", "C", "C", "C", "C", "C", "C", "C", "Si", "Si", "Si", "Si", "Si", "Si", "Si", "Si", "B", "B", "B", "B", "B", "B", "Mo", "Mo", "Mo", "Mo", "Mo", "Mo", "Mo", "Mo", "Mo", "Mo", "Mo", "Mo", "B", "B", "B", "B", "B", "B", "Mo", "Mo", "Mo", "Mo", "Mo", "Mo", "Mo", "Mo", "Mo", "Mo", "Mo", "Mo", "B", "B", "B", "B", "B", "B", "Mo", "Mo", "Mo", "Mo", "Mo", "Mo", "Mo", "Mo", "Mo", "Mo", "Mo", "Mo"], "cartesian_positions_angstrom": [[1.671, 4.404, -14.614], [-6.771, 8.793, -14.598], [0.427, 6.762, -14.528], [-4.718, 4.731, -14.489], [-0.404, 8.521, -14.447], [-5.49, 6.469, -14.416], [-0.582, 4.835, -13.792], [-7.784, 6.939, -13.718], [-5.414, 10.33, -13.695], [-2.66, 9.054, -13.558], [-3.328, 6.26, -13.505], [-1.287, 2.178, -13.521], [1.831, 5.87, -12.777], [1.269, 3.168, -12.713], [-3.318, 3.916, -12.638], [-5.401, 8.048, -12.584], [-6.04, 5.17, -12.534], [-0.724, 7.266, -12.522], [-1.744, 5.338, -12.066], [-8.336, 5.673, -12.014], [0.139, 1.299, -11.814], [-3.076, 7.742, -11.774], [-0.091, 5.027, -11.638], [-6.144, 10.399, -11.591], [-1.715, 1.469, -10.591], [-7.563, 7.725, -10.456], [-4.698, 4.59, -10.4], [-4.478, 10.783, -10.343], [1.486, 4.603, -10.335], [-4.513, 7.695, -10.288], [-1.651, 7.682, -10.267], [-1.576, 4.63, -10.239], [-1.563, 3.007, -9.35], [1.524, 6.176, -9.3], [-7.647, 6.189, -9.271], [-4.585, 6.131, -9.248], [-1.573, 9.238, -9.233], [1.53, 3.059, -9.259], [-4.574, 9.245, -9.22], [-1.585, 6.153, -9.161], [0.008, 0.025, -8.219], [-0.013, 3.037, -8.201], [-3.09, 3.057, -8.19], [-6.15, 9.25, -8.179], [-6.137, 6.167, -8.163], [0.003, 6.151, -8.162], [-3.074, 9.241, -8.114], [-3.097, 6.141, -8.104], [-6.154, 10.795, -7.107], [-0.006, 4.593, -7.104], [-0.007, 1.531, -7.09], [-6.146, 7.71, -7.082], [0.002, 7.691, -7.082], [-3.08, 4.584, -7.066], [-6.151, 4.633, -7.058], [-3.086, 7.694, -7.042], [1.54, 4.614, -6.008], [-7.696, 7.7, -6.0], [-4.624, 10.787, -5.992], [-1.535, 4.602, -5.991], [-1.538, 1.533, -5.992], [-1.536, 7.689, -5.98], [-4.616, 4.61, -5.975], [-4.623, 7.705, -5.972], [1.536, 6.151, -4.906], [-1.536, 3.07, -4.898], [-4.622, 9.246, -4.896], [-7.699, 6.164, -4.902], [-7.695, 9.237, -4.907], [-1.536, 6.147, -4.901], [-4.618, 3.072, -4.892], [-4.617, 6.157, -4.894], [-6.157, 9.236, -3.81], [0.0, 0.0, -3.81], [-3.079, 6.157, -3.81], [-3.079, 9.236, -3.81], [-6.157, 6.157, -3.81], [0.0, 3.079, -3.81], [0.0, 6.157, -3.81], [-3.079, 3.079, -3.81], [-6.157, 10.775, -2.721], [0.0, 1.539, -2.721], [-3.079, 7.696, -2.721], [-6.157, 4.618, -2.721], [-6.157, 7.696, -2.721], [0.0, 4.618, -2.721], [0.0, 7.696, -2.721], [-3.079, 4.618, -2.721], [-4.618, 7.696, -1.633], [-4.618, 10.775, -1.633], [-1.539, 4.618, -1.633], [-1.539, 7.696, -1.633], [-4.618, 4.618, -1.633], [-7.696, 7.696, -1.633], [1.539, 4.618, -1.633], [-1.539, 1.539, -1.633], [-4.618, 9.236, -0.544], [-7.696, 6.157, -0.544], [-1.539, 6.157, -0.544], [-4.618, 3.079, -0.544], [-4.618, 6.157, -0.544], [1.539, 3.079, -0.544], [1.539, 6.157, -0.544], [-1.539, 3.079, -0.544], [-3.079, 6.157, 0.544], [-3.079, 9.236, 0.544], [0.0, 3.079, 0.544], [0.0, 6.157, 0.544], [-3.079, 3.079, 0.544], [-6.157, 6.157, 0.544], [-6.157, 9.236, 0.544], [0.0, 0.0, 0.544], [-3.079, 7.696, 1.633], [-6.157, 4.618, 1.633], [0.0, 4.618, 1.633], [0.0, 7.696, 1.633], [-3.079, 4.618, 1.633], [-6.157, 7.696, 1.633], [-6.157, 10.775, 1.633], [0.0, 1.539, 1.633], [-1.539, 4.618, 2.721], [-1.539, 7.696, 2.721], [-7.696, 7.696, 2.721], [1.539, 4.618, 2.721], [-1.539, 1.539, 2.721], [-4.618, 4.618, 2.721], [-4.618, 7.696, 2.721], [-4.618, 10.775, 2.721], [-1.539, 6.157, 3.81], [-4.618, 3.079, 3.81], [1.539, 3.079, 3.81], [1.539, 6.157, 3.81], [-1.539, 3.079, 3.81], [-4.618, 6.157, 3.81], [-4.618, 9.236, 3.81], [-7.696, 6.157, 3.81], [-0.0, 3.074, 4.902], [0.005, 6.157, 4.908], [-6.16, 6.157, 4.9], [-6.159, 9.218, 4.897], [-9.241, 6.162, 4.894], [-3.076, 3.075, 4.899], [-3.074, 6.159, 4.89], [-3.081, 9.237, 4.907], [-6.163, 10.767, 5.95], [-3.074, 4.622, 5.966], [-3.083, 7.686, 5.989], [-6.154, 4.634, 6.0], [-0.006, 4.606, 5.997], [0.002, 1.542, 6.002], [-6.176, 7.675, 6.01], [0.019, 7.7, 6.008], [-4.651, 10.787, 7.044], [1.559, 4.594, 7.045], [-1.536, 7.703, 7.069], [-4.586, 4.637, 7.07], [-4.626, 7.666, 7.081], [-1.563, 4.618, 7.074], [-7.723, 7.665, 7.121], [-1.513, 1.547, 7.119], [-4.63, 9.235, 8.068], [-4.575, 3.104, 8.119], [1.572, 6.114, 8.124], [-1.572, 6.159, 8.136], [-7.705, 9.219, 8.189], [-7.759, 6.124, 8.223], [-4.622, 6.142, 8.239], [-1.526, 3.118, 8.243], [-3.079, 9.417, 9.131], [0.004, 6.008, 9.148], [-6.126, 9.193, 9.166], [-3.092, 3.063, 9.311], [-3.058, 6.247, 9.329], [-6.207, 5.9, 9.324], [0.025, 3.354, 9.365], [-6.221, 12.143, 9.381], [-2.928, 8.039, 10.501], [0.143, 7.439, 10.535], [-6.011, 10.554, 10.684], [-3.062, 4.682, 10.767], [-1.244, 0.873, 10.876], [-5.341, 8.949, 10.981], [0.743, 5.057, 11.473], [-3.798, 10.462, 11.553], [-6.359, 7.08, 11.566], [-4.257, 2.943, 11.598], [-1.873, 6.424, 11.629], [0.251, 2.324, 11.678], [-5.892, 12.175, 12.368], [-1.725, 3.947, 12.496], [-4.54, 5.43, 12.502], [-3.853, 8.102, 12.555], [-6.657, 9.524, 12.628], [0.643, 7.452, 12.69], [-6.807, 5.832, 13.42], [-0.409, 5.576, 13.43], [0.4, 3.866, 13.448], [-7.608, 7.579, 13.453], [-2.48, 9.713, 13.443], [-1.67, 7.922, 13.488], [-2.69, 6.057, 14.315], [-4.772, 10.162, 14.392], [-0.579, 1.962, 14.418], [-5.524, 7.449, 14.484], [1.742, 5.416, 14.47], [-3.413, 3.358, 14.44], [-0.206, 7.085, 15.301], [-5.328, 5.036, 15.258], [-7.428, 9.152, 15.314], [-2.99, 8.468, 15.355], [-8.098, 6.396, 15.352], [-0.937, 4.365, 15.342], [-1.953, 2.504, 16.296], [-3.996, 6.602, 16.248], [-6.084, 10.719, 16.295], [-3.192, 4.864, 16.265], [-5.273, 8.956, 16.288], [1.944, 6.903, 16.312], [-4.216, 3.001, 17.168], [-6.292, 7.092, 17.236], [0.881, 5.06, 17.245], [-3.933, 10.553, 17.238], [0.192, 2.312, 17.326], [-1.853, 6.427, 17.278], [-1.695, 4.025, 18.093], [-3.799, 8.11, 18.072], [-8.945, 6.06, 18.15], [-4.514, 5.4, 18.165], [-6.589, 9.471, 18.171], [0.642, 7.444, 18.225]]}}], "notes_on_the_results": {"notes": ["the search could add or remove atoms at the chemical potentials given, as if from a reservoir, and the interface energy includes what that gained; had the two crystals been their only source, with pure elements left over, the same cells would give 3.03 J/m², or less if those elements reacted in turn"]}, "run_times": ["structure search with the learned potential PET-MAD, 2 runs (206 to 230 atoms): 1,248 to 1,815 s each on 16 vCPUs (AMD EPYC).", "r²SCAN relaxation in our DFT code, 2 runs (206 to 230 atoms): 194 to 257 s each on 16 vCPUs (AMD EPYC, Intel Xeon).", "r²SCAN single point in our DFT code (206 atoms): 1,259 s on 16 vCPUs (Intel Xeon).", "r²SCAN single point in our DFT code (230 atoms): 229 s on 16 vCPUs (Intel Xeon)."]}